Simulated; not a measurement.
{"formula": "YAlO3", "space_group": "Pnma", "property": "core-level shift in X-ray photoemission", "of": {"line": "Y 3d", "reference": "yttrium, in space group 194"}, "method": {"name": "r²SCAN without spin–orbit coupling, with a core electron taken out of one atom in a supercell of 80 atoms, and the valence electrons relaxed (ΔSCF). Our own script subtracts the reference crystal's result", "program": "VASP 6.6.1, with our DFT code and pydefect 0.10.1 for a charged supercell's images", "known_error": "In our tests on 16 lines of oxides with a gap, 11 shifts were 0.4 to 1.5 eV above the measured ones, by 1.1 on average, and the others, which were Ti's and those of the narrow-gap Bi₂O₂Se, were up to 0.8 below them."}, "notes": ["The hole leaves the supercell charged. The screening part includes a correction of +0.58 eV for its periodic images, with the electrons' permittivity of 3.8 to 3.9 that our DFT code gives in r²SCAN.", "Counted from the valence band's top, as the known error's measurements of such crystals are too, a shift tells as much of that top as of the atom's charge. Counted from the Fermi level, as most spectra are, the line would lie higher by up to that top's real distance from the conduction band. The top is r²SCAN's, whose error differs between kinds of state, so a small shift between two crystals with unlike tops may be the functional's.", "A positive shift is a higher binding energy than the reference's. The initial-state part is from the level's depth in the ground state, and the screening part is positive where the hole is screened less well than in the reference. Satellites, vibrations and surfaces are left out.", "The level's depth is from the crystal's own cell, and the screening part from two runs of the supercell with the same settings, with the hole and without. There the hole's atom is a species of its own, and the others may have softer PAW files.", "The reference was calculated at its measured structure.", "The remaining notes are on the crystal's structure and ground state.", "The gap in r²SCAN is typically 20 to 30% too narrow, by our tests."], "values": {"binding_energy_from_the_valence_band_top_eV": 155.04, "binding_energy_shift_eV": -0.76, "initial_state_part_eV": -3.15, "screening_part_eV": 2.39, "counted_from": "the valence band's top", "reference_counted_from": "the Fermi level"}, "structure": {"cell": {"a": 5.326, "b": 7.378, "c": 5.18}, "sites": [["Y", "4c", 0.0528, 0.25, 0.4879], ["Al", "4a", 0, 0, 0], ["O", "4c", 0.4783, 0.25, 0.584], ["O", "8d", 0.2066, 0.5443, 0.7063]], "relaxed_in": "r²SCAN", "starting_structure": "a calculated one from the Materials Project"}, "ground_state": {"method": "r²SCAN", "program": "our DFT code", "energy_above_hull_meV_per_atom": 0, "magnetic_order": "none"}, "run_times": {"this_property": ["Our DFT code, r²SCAN DFPT permittivity and Born charges with their ground state (20 atoms, 54 k-points, 54-point k-mesh for the density and further k-points of its own for the field's response): 7 s on 16 vCPUs (AMD EPYC).", "pydefect, image-charge correction: 2 s on 4 vCPUs (AMD EPYC).", "Its runs, timed or not, include those on its reference."]}}